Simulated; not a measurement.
{"series": "A molecule breaks one of a surface atom's bonds (the etchant: HBr; the proton's relay: none; the surface: Ge(100)-(2×1), with one Br on each dimer atom; the site: 1; the atom's end groups: Br; the atom's bonds to the solid: 3; the kind of bond: one to the solid)", "what_changes": "the bond", "about": "These values are gathered from the members' own records, and the series may have further members that aren't given here. A pair of members is compared in the methods that have both. The methods disagree on it if two put it in opposite orders, each by more than any stated margin, and it's otherwise too close to tell if one is within that margin. Signs are counted likewise. A percentage is null where the mean size is within the margin. Agreement between methods doesn't show that they're right.", "quantities": [{"quantity": "the barrier from the lowest earlier minimum on the surface to the saddle, in eV", "methods_and_checks": [{"for": ["to *Ge (a back bond)"], "about": "Plane-wave PAW DFT on slabs in VASP 6.6.1, with no zero-point terms. A learned potential proposed the structures, r²SCAN+rVV10 converged them, and any other method is a single point on those. Where 17 saddles from the same search were set against experiments, mostly for small molecules on silicon and metals, r²SCAN+rVV10's energy from the gas was off by 0.38 eV on average (70% of their mean size), and too low in 16. Against seven measured activation energies of eliminations from silanes, halodisilanes and germanes in the gas, r²SCAN+rVV10 with zero-point terms was off by 0.18 eV on average (8%), and missed our mark on the changes between like reactions (0.28 eV off, or about 100% of their mean size). On those molecules ωB97M-V (7%) and CCSD(T) (5%) met our marks. The highest step of one atom's removal didn't predict the measured activation energies of eight whole etches of Si and SiO₂, and missed our mark. Three of those, all by halogens or their atoms, had a stage for which no path to a stable product was found, and the other five were off by 0.8 eV on average (about 80%). These checks, and any counts of repeated searches, are from calculations in our DFT code, another code. The quickest 26 of 28 steps that were searched afresh in both codes had the same sort of outcome, though in one a search found only a part of the path. Their r²SCAN+rVV10 barriers and other energies differed by a mean 0.018 eV (under 2%), and by at most 0.05 eV but for two reaction energies (0.13 and 0.28 eV), whose searches probably found different products. The other 2 weren't compared. RPBE has no dispersion term, so can put a state that dispersion binds, as it does a large adsorbed molecule, far too high. The methods' agreement is therefore also counted without it."}, {"for": ["to *GeBr (a dimer bond)"], "about": "Plane-wave PAW DFT on slabs in VASP 6.6.1, with no zero-point terms. A learned potential proposed the structures, r²SCAN+rVV10 converged them, and any other method is a single point on those. Where 17 saddles from the same search were set against experiments, mostly for small molecules on silicon and metals, r²SCAN+rVV10's energy from the gas was off by 0.38 eV on average (70% of their mean size), and too low in 16. Against seven measured activation energies of eliminations from silanes, halodisilanes and germanes in the gas, r²SCAN+rVV10 with zero-point terms was off by 0.18 eV on average (8%), and missed our mark on the changes between like reactions (0.28 eV off, or about 100% of their mean size). On those molecules ωB97M-V (7%) and CCSD(T) (5%) met our marks. The highest step of one atom's removal didn't predict the measured activation energies of eight whole etches of Si and SiO₂, and missed our mark. Three of those, all by halogens or their atoms, had a stage for which no path to a stable product was found, and the other five were off by 0.8 eV on average (about 80%). These checks, and any counts of repeated searches, are from calculations in our DFT code, another code. The quickest 26 of 28 steps that were searched afresh in both codes had the same sort of outcome, though in one a search found only a part of the path. Their r²SCAN+rVV10 barriers and other energies differed by a mean 0.018 eV (under 2%), and by at most 0.05 eV but for two reaction energies (0.13 and 0.28 eV), whose searches probably found different products. The other 2 weren't compared. RPBE has no dispersion term, so can put a state that dispersion binds, as it does a large adsorbed molecule, far too high. The methods' agreement is therefore also counted without it. A value “on a cluster” is a hybrid's on the slab, corrected to the named method on a cluster that is cut from it, and so isn't independent of that hybrid's."}], "members": [{"member": "to *Ge (a back bond)", "note": "Its own record lists a doubt.", "r²SCAN+rVV10": 1.76, "HSE06-D3(BJ)": 1.75, "rev-vdW-DF2": 1.55, "RPBE": 2.29}, {"member": "to *GeBr (a dimer bond)", "r²SCAN+rVV10": 1.8, "HSE06-D3(BJ)": 1.88, "rev-vdW-DF2": 1.57, "RPBE": 2.33, "ωB97M-V on a cluster": 2.12}], "agreement": {"margin": 0.03, "all methods but RPBE and ωB97M-V on a cluster": {"on_each_member's_sign": {"agree": 2, "disagree": 0}, "on_each_pair's_order": {"agree": 0, "disagree": 0, "too_close_to_tell": 1}}, "all methods": {"on_each_member's_sign": {"agree": 2, "disagree": 0}, "on_each_pair's_order": {"agree": 0, "disagree": 0, "too_close_to_tell": 1}}, "HSE06-D3(BJ) against r²SCAN+rVV10": {"on_each_member's_sign": {"agree": 2, "disagree": 0}, "on_each_pair's_order": {"agree": 1, "disagree": 0}, "mean_difference": 0.035, "mean_absolute_difference_as_percent_of_the_mean_size": 2.5, "mean_absolute_difference_in_changes_between_members_as_percent_of_their_mean_size": 225.0}, "rev-vdW-DF2 against r²SCAN+rVV10": {"on_each_member's_sign": {"agree": 2, "disagree": 0}, "on_each_pair's_order": {"agree": 0, "disagree": 0, "too_close_to_tell": 1}, "mean_difference": -0.22, "mean_absolute_difference_as_percent_of_the_mean_size": 12.4, "mean_absolute_difference_in_changes_between_members_as_percent_of_their_mean_size": 50.0}, "RPBE against r²SCAN+rVV10": {"on_each_member's_sign": {"agree": 2, "disagree": 0}, "on_each_pair's_order": {"agree": 1, "disagree": 0}, "mean_difference": 0.53, "mean_absolute_difference_as_percent_of_the_mean_size": 29.8, "mean_absolute_difference_in_changes_between_members_as_percent_of_their_mean_size": 0.0}}}, {"quantity": "the largest rise on the whole way from the reactants to the products, any desorption included, in eV", "methods_and_checks": [{"for": ["to *Ge (a back bond)"], "about": "Plane-wave PAW DFT on slabs in VASP 6.6.1, with no zero-point terms. A learned potential proposed the structures, r²SCAN+rVV10 converged them, and any other method is a single point on those. Where 17 saddles from the same search were set against experiments, mostly for small molecules on silicon and metals, r²SCAN+rVV10's energy from the gas was off by 0.38 eV on average (70% of their mean size), and too low in 16. Against seven measured activation energies of eliminations from silanes, halodisilanes and germanes in the gas, r²SCAN+rVV10 with zero-point terms was off by 0.18 eV on average (8%), and missed our mark on the changes between like reactions (0.28 eV off, or about 100% of their mean size). On those molecules ωB97M-V (7%) and CCSD(T) (5%) met our marks. The highest step of one atom's removal didn't predict the measured activation energies of eight whole etches of Si and SiO₂, and missed our mark. Three of those, all by halogens or their atoms, had a stage for which no path to a stable product was found, and the other five were off by 0.8 eV on average (about 80%). These checks, and any counts of repeated searches, are from calculations in our DFT code, another code. The quickest 26 of 28 steps that were searched afresh in both codes had the same sort of outcome, though in one a search found only a part of the path. Their r²SCAN+rVV10 barriers and other energies differed by a mean 0.018 eV (under 2%), and by at most 0.05 eV but for two reaction energies (0.13 and 0.28 eV), whose searches probably found different products. The other 2 weren't compared. RPBE has no dispersion term, so can put a state that dispersion binds, as it does a large adsorbed molecule, far too high. The methods' agreement is therefore also counted without it."}, {"for": ["to *GeBr (a dimer bond)"], "about": "Plane-wave PAW DFT on slabs in VASP 6.6.1, with no zero-point terms. A learned potential proposed the structures, r²SCAN+rVV10 converged them, and any other method is a single point on those. Where 17 saddles from the same search were set against experiments, mostly for small molecules on silicon and metals, r²SCAN+rVV10's energy from the gas was off by 0.38 eV on average (70% of their mean size), and too low in 16. Against seven measured activation energies of eliminations from silanes, halodisilanes and germanes in the gas, r²SCAN+rVV10 with zero-point terms was off by 0.18 eV on average (8%), and missed our mark on the changes between like reactions (0.28 eV off, or about 100% of their mean size). On those molecules ωB97M-V (7%) and CCSD(T) (5%) met our marks. The highest step of one atom's removal didn't predict the measured activation energies of eight whole etches of Si and SiO₂, and missed our mark. Three of those, all by halogens or their atoms, had a stage for which no path to a stable product was found, and the other five were off by 0.8 eV on average (about 80%). These checks, and any counts of repeated searches, are from calculations in our DFT code, another code. The quickest 26 of 28 steps that were searched afresh in both codes had the same sort of outcome, though in one a search found only a part of the path. Their r²SCAN+rVV10 barriers and other energies differed by a mean 0.018 eV (under 2%), and by at most 0.05 eV but for two reaction energies (0.13 and 0.28 eV), whose searches probably found different products. The other 2 weren't compared. RPBE has no dispersion term, so can put a state that dispersion binds, as it does a large adsorbed molecule, far too high. The methods' agreement is therefore also counted without it. A value “on a cluster” is a hybrid's on the slab, corrected to the named method on a cluster that is cut from it, and so isn't independent of that hybrid's."}], "members": [{"member": "to *Ge (a back bond)", "note": "Its own record lists a doubt.", "r²SCAN+rVV10": 1.76, "HSE06-D3(BJ)": 1.75, "rev-vdW-DF2": 1.55, "RPBE": 2.36}, {"member": "to *GeBr (a dimer bond)", "r²SCAN+rVV10": 1.8, "HSE06-D3(BJ)": 1.88, "rev-vdW-DF2": 1.57, "RPBE": 2.38, "ωB97M-V on a cluster": 2.12}], "agreement": {"margin": 0.03, "all methods but RPBE and ωB97M-V on a cluster": {"on_each_member's_sign": {"agree": 2, "disagree": 0}, "on_each_pair's_order": {"agree": 0, "disagree": 0, "too_close_to_tell": 1}}, "all methods": {"on_each_member's_sign": {"agree": 2, "disagree": 0}, "on_each_pair's_order": {"agree": 0, "disagree": 0, "too_close_to_tell": 1}}, "HSE06-D3(BJ) against r²SCAN+rVV10": {"on_each_member's_sign": {"agree": 2, "disagree": 0}, "on_each_pair's_order": {"agree": 1, "disagree": 0}, "mean_difference": 0.035, "mean_absolute_difference_as_percent_of_the_mean_size": 2.5, "mean_absolute_difference_in_changes_between_members_as_percent_of_their_mean_size": 225.0}, "rev-vdW-DF2 against r²SCAN+rVV10": {"on_each_member's_sign": {"agree": 2, "disagree": 0}, "on_each_pair's_order": {"agree": 0, "disagree": 0, "too_close_to_tell": 1}, "mean_difference": -0.22, "mean_absolute_difference_as_percent_of_the_mean_size": 12.4, "mean_absolute_difference_in_changes_between_members_as_percent_of_their_mean_size": 50.0}, "RPBE against r²SCAN+rVV10": {"on_each_member's_sign": {"agree": 2, "disagree": 0}, "on_each_pair's_order": {"agree": 0, "disagree": 0, "too_close_to_tell": 1}, "mean_difference": 0.59, "mean_absolute_difference_as_percent_of_the_mean_size": 33.1, "mean_absolute_difference_in_changes_between_members_as_percent_of_their_mean_size": 50.0}}}, {"quantity": "the saddle's energy from the gas, in eV", "methods_and_checks": [{"for": ["to *Ge (a back bond)"], "about": "Plane-wave PAW DFT on slabs in VASP 6.6.1, with no zero-point terms. A learned potential proposed the structures, r²SCAN+rVV10 converged them, and any other method is a single point on those. Where 17 saddles from the same search were set against experiments, mostly for small molecules on silicon and metals, r²SCAN+rVV10's energy from the gas was off by 0.38 eV on average (70% of their mean size), and too low in 16. Against seven measured activation energies of eliminations from silanes, halodisilanes and germanes in the gas, r²SCAN+rVV10 with zero-point terms was off by 0.18 eV on average (8%), and missed our mark on the changes between like reactions (0.28 eV off, or about 100% of their mean size). On those molecules ωB97M-V (7%) and CCSD(T) (5%) met our marks. The highest step of one atom's removal didn't predict the measured activation energies of eight whole etches of Si and SiO₂, and missed our mark. Three of those, all by halogens or their atoms, had a stage for which no path to a stable product was found, and the other five were off by 0.8 eV on average (about 80%). These checks, and any counts of repeated searches, are from calculations in our DFT code, another code. The quickest 26 of 28 steps that were searched afresh in both codes had the same sort of outcome, though in one a search found only a part of the path. Their r²SCAN+rVV10 barriers and other energies differed by a mean 0.018 eV (under 2%), and by at most 0.05 eV but for two reaction energies (0.13 and 0.28 eV), whose searches probably found different products. The other 2 weren't compared. RPBE has no dispersion term, so can put a state that dispersion binds, as it does a large adsorbed molecule, far too high. The methods' agreement is therefore also counted without it."}, {"for": ["to *GeBr (a dimer bond)"], "about": "Plane-wave PAW DFT on slabs in VASP 6.6.1, with no zero-point terms. A learned potential proposed the structures, r²SCAN+rVV10 converged them, and any other method is a single point on those. Where 17 saddles from the same search were set against experiments, mostly for small molecules on silicon and metals, r²SCAN+rVV10's energy from the gas was off by 0.38 eV on average (70% of their mean size), and too low in 16. Against seven measured activation energies of eliminations from silanes, halodisilanes and germanes in the gas, r²SCAN+rVV10 with zero-point terms was off by 0.18 eV on average (8%), and missed our mark on the changes between like reactions (0.28 eV off, or about 100% of their mean size). On those molecules ωB97M-V (7%) and CCSD(T) (5%) met our marks. The highest step of one atom's removal didn't predict the measured activation energies of eight whole etches of Si and SiO₂, and missed our mark. Three of those, all by halogens or their atoms, had a stage for which no path to a stable product was found, and the other five were off by 0.8 eV on average (about 80%). These checks, and any counts of repeated searches, are from calculations in our DFT code, another code. The quickest 26 of 28 steps that were searched afresh in both codes had the same sort of outcome, though in one a search found only a part of the path. Their r²SCAN+rVV10 barriers and other energies differed by a mean 0.018 eV (under 2%), and by at most 0.05 eV but for two reaction energies (0.13 and 0.28 eV), whose searches probably found different products. The other 2 weren't compared. RPBE has no dispersion term, so can put a state that dispersion binds, as it does a large adsorbed molecule, far too high. The methods' agreement is therefore also counted without it. A value “on a cluster” is a hybrid's on the slab, corrected to the named method on a cluster that is cut from it, and so isn't independent of that hybrid's."}], "members": [{"member": "to *Ge (a back bond)", "note": "Its own record lists a doubt.", "r²SCAN+rVV10": 1.54, "HSE06-D3(BJ)": 1.52, "rev-vdW-DF2": 1.35, "RPBE": 2.36}, {"member": "to *GeBr (a dimer bond)", "r²SCAN+rVV10": 1.61, "HSE06-D3(BJ)": 1.65, "rev-vdW-DF2": 1.38, "RPBE": 2.38, "ωB97M-V on a cluster": 1.93}], "agreement": {"margin": 0.03, "all methods but RPBE and ωB97M-V on a cluster": {"on_each_member's_sign": {"agree": 2, "disagree": 0}, "on_each_pair's_order": {"agree": 0, "disagree": 0, "too_close_to_tell": 1}}, "all methods": {"on_each_member's_sign": {"agree": 2, "disagree": 0}, "on_each_pair's_order": {"agree": 0, "disagree": 0, "too_close_to_tell": 1}}, "HSE06-D3(BJ) against r²SCAN+rVV10": {"on_each_member's_sign": {"agree": 2, "disagree": 0}, "on_each_pair's_order": {"agree": 1, "disagree": 0}, "mean_difference": 0.01, "mean_absolute_difference_as_percent_of_the_mean_size": 1.9, "mean_absolute_difference_in_changes_between_members_as_percent_of_their_mean_size": 85.7}, "rev-vdW-DF2 against r²SCAN+rVV10": {"on_each_member's_sign": {"agree": 2, "disagree": 0}, "on_each_pair's_order": {"agree": 0, "disagree": 0, "too_close_to_tell": 1}, "mean_difference": -0.21, "mean_absolute_difference_as_percent_of_the_mean_size": 13.3, "mean_absolute_difference_in_changes_between_members_as_percent_of_their_mean_size": 57.1}, "RPBE against r²SCAN+rVV10": {"on_each_member's_sign": {"agree": 2, "disagree": 0}, "on_each_pair's_order": {"agree": 0, "disagree": 0, "too_close_to_tell": 1}, "mean_difference": 0.795, "mean_absolute_difference_as_percent_of_the_mean_size": 50.5, "mean_absolute_difference_in_changes_between_members_as_percent_of_their_mean_size": 71.4}}}, {"quantity": "the adsorption energy, in eV", "methods_and_checks": [{"for": ["to *Ge (a back bond)"], "about": "Plane-wave PAW DFT on slabs in VASP 6.6.1, with no zero-point terms. A learned potential proposed the structures, r²SCAN+rVV10 converged them, and any other method is a single point on those. Where 17 saddles from the same search were set against experiments, mostly for small molecules on silicon and metals, r²SCAN+rVV10's energy from the gas was off by 0.38 eV on average (70% of their mean size), and too low in 16. Against seven measured activation energies of eliminations from silanes, halodisilanes and germanes in the gas, r²SCAN+rVV10 with zero-point terms was off by 0.18 eV on average (8%), and missed our mark on the changes between like reactions (0.28 eV off, or about 100% of their mean size). On those molecules ωB97M-V (7%) and CCSD(T) (5%) met our marks. The highest step of one atom's removal didn't predict the measured activation energies of eight whole etches of Si and SiO₂, and missed our mark. Three of those, all by halogens or their atoms, had a stage for which no path to a stable product was found, and the other five were off by 0.8 eV on average (about 80%). These checks, and any counts of repeated searches, are from calculations in our DFT code, another code. The quickest 26 of 28 steps that were searched afresh in both codes had the same sort of outcome, though in one a search found only a part of the path. Their r²SCAN+rVV10 barriers and other energies differed by a mean 0.018 eV (under 2%), and by at most 0.05 eV but for two reaction energies (0.13 and 0.28 eV), whose searches probably found different products. The other 2 weren't compared. RPBE has no dispersion term, so can put a state that dispersion binds, as it does a large adsorbed molecule, far too high. The methods' agreement is therefore also counted without it."}, {"for": ["to *GeBr (a dimer bond)"], "about": "Plane-wave PAW DFT on slabs in VASP 6.6.1, with no zero-point terms. A learned potential proposed the structures, r²SCAN+rVV10 converged them, and any other method is a single point on those. Where 17 saddles from the same search were set against experiments, mostly for small molecules on silicon and metals, r²SCAN+rVV10's energy from the gas was off by 0.38 eV on average (70% of their mean size), and too low in 16. Against seven measured activation energies of eliminations from silanes, halodisilanes and germanes in the gas, r²SCAN+rVV10 with zero-point terms was off by 0.18 eV on average (8%), and missed our mark on the changes between like reactions (0.28 eV off, or about 100% of their mean size). On those molecules ωB97M-V (7%) and CCSD(T) (5%) met our marks. The highest step of one atom's removal didn't predict the measured activation energies of eight whole etches of Si and SiO₂, and missed our mark. Three of those, all by halogens or their atoms, had a stage for which no path to a stable product was found, and the other five were off by 0.8 eV on average (about 80%). These checks, and any counts of repeated searches, are from calculations in our DFT code, another code. The quickest 26 of 28 steps that were searched afresh in both codes had the same sort of outcome, though in one a search found only a part of the path. Their r²SCAN+rVV10 barriers and other energies differed by a mean 0.018 eV (under 2%), and by at most 0.05 eV but for two reaction energies (0.13 and 0.28 eV), whose searches probably found different products. The other 2 weren't compared. RPBE has no dispersion term, so can put a state that dispersion binds, as it does a large adsorbed molecule, far too high. The methods' agreement is therefore also counted without it. A value “on a cluster” is a hybrid's on the slab, corrected to the named method on a cluster that is cut from it, and so isn't independent of that hybrid's."}], "members": [{"member": "to *Ge (a back bond)", "note": "Its own record lists a doubt.", "r²SCAN+rVV10": -0.21, "HSE06-D3(BJ)": -0.23, "rev-vdW-DF2": -0.2, "RPBE": 0.07}, {"member": "to *GeBr (a dimer bond)", "r²SCAN+rVV10": -0.2, "HSE06-D3(BJ)": -0.23, "rev-vdW-DF2": -0.19, "RPBE": 0.05, "ωB97M-V on a cluster": -0.2}], "agreement": {"margin": 0.03, "all methods but RPBE and ωB97M-V on a cluster": {"on_each_member's_sign": {"agree": 2, "disagree": 0}, "on_each_pair's_order": {"agree": 0, "disagree": 0, "too_close_to_tell": 1}}, "all methods": {"on_each_member's_sign": {"agree": 0, "disagree": 2}, "on_each_pair's_order": {"agree": 0, "disagree": 0, "too_close_to_tell": 1}}, "HSE06-D3(BJ) against r²SCAN+rVV10": {"on_each_member's_sign": {"agree": 2, "disagree": 0}, "on_each_pair's_order": {"agree": 0, "disagree": 0, "too_close_to_tell": 1}, "mean_difference": -0.025, "mean_absolute_difference_as_percent_of_the_mean_size": 12.2, "mean_absolute_difference_in_changes_between_members_as_percent_of_their_mean_size": null}, "rev-vdW-DF2 against r²SCAN+rVV10": {"on_each_member's_sign": {"agree": 2, "disagree": 0}, "on_each_pair's_order": {"agree": 0, "disagree": 0, "too_close_to_tell": 1}, "mean_difference": 0.01, "mean_absolute_difference_as_percent_of_the_mean_size": 4.9, "mean_absolute_difference_in_changes_between_members_as_percent_of_their_mean_size": null}, "RPBE against r²SCAN+rVV10": {"on_each_member's_sign": {"agree": 0, "disagree": 2}, "on_each_pair's_order": {"agree": 0, "disagree": 0, "too_close_to_tell": 1}, "mean_difference": 0.265, "mean_absolute_difference_as_percent_of_the_mean_size": 129.3, "mean_absolute_difference_in_changes_between_members_as_percent_of_their_mean_size": null}}}, {"quantity": "the reaction energy, in eV", "methods_and_checks": [{"for": ["to *Ge (a back bond)"], "about": "Plane-wave PAW DFT on slabs in VASP 6.6.1, with no zero-point terms. A learned potential proposed the structures, r²SCAN+rVV10 converged them, and any other method is a single point on those. Where 17 saddles from the same search were set against experiments, mostly for small molecules on silicon and metals, r²SCAN+rVV10's energy from the gas was off by 0.38 eV on average (70% of their mean size), and too low in 16. Against seven measured activation energies of eliminations from silanes, halodisilanes and germanes in the gas, r²SCAN+rVV10 with zero-point terms was off by 0.18 eV on average (8%), and missed our mark on the changes between like reactions (0.28 eV off, or about 100% of their mean size). On those molecules ωB97M-V (7%) and CCSD(T) (5%) met our marks. The highest step of one atom's removal didn't predict the measured activation energies of eight whole etches of Si and SiO₂, and missed our mark. Three of those, all by halogens or their atoms, had a stage for which no path to a stable product was found, and the other five were off by 0.8 eV on average (about 80%). These checks, and any counts of repeated searches, are from calculations in our DFT code, another code. The quickest 26 of 28 steps that were searched afresh in both codes had the same sort of outcome, though in one a search found only a part of the path. Their r²SCAN+rVV10 barriers and other energies differed by a mean 0.018 eV (under 2%), and by at most 0.05 eV but for two reaction energies (0.13 and 0.28 eV), whose searches probably found different products. The other 2 weren't compared. RPBE has no dispersion term, so can put a state that dispersion binds, as it does a large adsorbed molecule, far too high. The methods' agreement is therefore also counted without it."}, {"for": ["to *GeBr (a dimer bond)"], "about": "Plane-wave PAW DFT on slabs in VASP 6.6.1, with no zero-point terms. A learned potential proposed the structures, r²SCAN+rVV10 converged them, and any other method is a single point on those. Where 17 saddles from the same search were set against experiments, mostly for small molecules on silicon and metals, r²SCAN+rVV10's energy from the gas was off by 0.38 eV on average (70% of their mean size), and too low in 16. Against seven measured activation energies of eliminations from silanes, halodisilanes and germanes in the gas, r²SCAN+rVV10 with zero-point terms was off by 0.18 eV on average (8%), and missed our mark on the changes between like reactions (0.28 eV off, or about 100% of their mean size). On those molecules ωB97M-V (7%) and CCSD(T) (5%) met our marks. The highest step of one atom's removal didn't predict the measured activation energies of eight whole etches of Si and SiO₂, and missed our mark. Three of those, all by halogens or their atoms, had a stage for which no path to a stable product was found, and the other five were off by 0.8 eV on average (about 80%). These checks, and any counts of repeated searches, are from calculations in our DFT code, another code. The quickest 26 of 28 steps that were searched afresh in both codes had the same sort of outcome, though in one a search found only a part of the path. Their r²SCAN+rVV10 barriers and other energies differed by a mean 0.018 eV (under 2%), and by at most 0.05 eV but for two reaction energies (0.13 and 0.28 eV), whose searches probably found different products. The other 2 weren't compared. RPBE has no dispersion term, so can put a state that dispersion binds, as it does a large adsorbed molecule, far too high. The methods' agreement is therefore also counted without it. A value “on a cluster” is a hybrid's on the slab, corrected to the named method on a cluster that is cut from it, and so isn't independent of that hybrid's."}], "members": [{"member": "to *Ge (a back bond)", "note": "Its own record lists a doubt.", "r²SCAN+rVV10": 0.47, "HSE06-D3(BJ)": 0.48, "rev-vdW-DF2": 0.4, "RPBE": 1.34}, {"member": "to *GeBr (a dimer bond)", "note": "It's to the lowest product found. The path's own is +0.42 eV in r²SCAN+rVV10. ", "r²SCAN+rVV10": 0.13, "HSE06-D3(BJ)": 0.03, "rev-vdW-DF2": 0.11, "RPBE": 1.21}], "agreement": {"margin": 0.03, "all methods but RPBE": {"on_each_member's_sign": {"agree": 1, "disagree": 0, "too_close_to_tell": 1}, "on_each_pair's_order": {"agree": 1, "disagree": 0}}, "all methods": {"on_each_member's_sign": {"agree": 1, "disagree": 0, "too_close_to_tell": 1}, "on_each_pair's_order": {"agree": 1, "disagree": 0}}, "HSE06-D3(BJ) against r²SCAN+rVV10": {"on_each_member's_sign": {"agree": 1, "disagree": 0, "too_close_to_tell": 1}, "on_each_pair's_order": {"agree": 1, "disagree": 0}, "mean_difference": -0.045, "mean_absolute_difference_as_percent_of_the_mean_size": 18.3, "mean_absolute_difference_in_changes_between_members_as_percent_of_their_mean_size": 32.4}, "rev-vdW-DF2 against r²SCAN+rVV10": {"on_each_member's_sign": {"agree": 2, "disagree": 0}, "on_each_pair's_order": {"agree": 1, "disagree": 0}, "mean_difference": -0.045, "mean_absolute_difference_as_percent_of_the_mean_size": 15.0, "mean_absolute_difference_in_changes_between_members_as_percent_of_their_mean_size": 14.7}, "RPBE against r²SCAN+rVV10": {"on_each_member's_sign": {"agree": 2, "disagree": 0}, "on_each_pair's_order": {"agree": 1, "disagree": 0}, "mean_difference": 0.975, "mean_absolute_difference_as_percent_of_the_mean_size": 325.0, "mean_absolute_difference_in_changes_between_members_as_percent_of_their_mean_size": 61.8}}}]}